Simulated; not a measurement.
{"formula": "BeSiAsP", "space_group": "I2_12_12_1", "property": "point defect", "of": {"defect": "P on As's site"}, "method": {"name": "r²SCAN supercell at one k-point, searched from several starting structures in PBEsol, corrected for its size, and set against HSE06's band edges", "program": "VASP 6.6.1, with our DFT code for the band edges and the permittivity, and pydefect 0.10.1 for the correction"}, "notes": ["Charges from +2 to −2 were calculated, in a supercell of 48 atoms whose images lie 9.8 Å apart. There, at one mean-value k-point, away from Γ, VASP relaxed 15 defect structures with PBEsol, and then, with r²SCAN, the best at each charge that the defect held. A relaxation stops, often at its first step in the second functional, once it is predicted to gain under 4 meV more in the first or 8 meV in the second, and that gain is counted. One that runs out of steps may have up to 50 meV left. The size correction (after Kumagai and Oba) uses a static permittivity of 10.1 to 10.5 by axis.", "An electron that might trap itself beside it wasn't sought. Only the nearest neighbours are listed, so longer bonds may be left out.", "The remaining notes are on the crystal's structure and ground state.", "The gap in r²SCAN is typically 20 to 30% too narrow, by our tests."], "caution": "Some of these results are doubtful; see the notes after them.", "values": {"host_band_gap_eV": 1.53, "stable_charges": [0], "transition_levels": [], "formation_energy_with_fermi_level_at_valence_band_top_eV": {"0": -0.06}, "formation_energy_with_fermi_level_in_mid_gap_eV": -0.06, "growth_for_these_energies": {"favours_the_defect": "most", "chemical_potentials_from_elements_at_0_K_eV": {"P": -0.31, "As": 0.0}, "in_equilibrium_with": ["the phases into which the crystal would decompose, in its place", "solid BeSiAs₂ from the Materials Project", "solid BeSiP₂ from the Materials Project"]}}, "structure": {"cell": {"a": 5.221, "b": 5.233, "c": 10.416}, "sites": [["Be", "4c", 0, 0.25, 0.119], ["Si", "4c", 0, 0.25, 0.6213], ["As", "4a", 0.7692, 0, 0.25], ["P", "4b", 0.25, 0.0107, 0]], "relaxed_in": "r²SCAN", "starting_structure": "a calculated one from the Open Quantum Materials Database"}, "ground_state": {"method": "r²SCAN", "program": "our DFT code", "energy_above_hull_meV_per_atom": 8, "magnetic_order": "none"}, "notes_on_the_results": {"notes": ["Aligned by the mean electrostatic potential, HSE06's valence-band top lies 0.27 eV below r²SCAN's, and its conduction-band bottom 0.09 eV above r²SCAN's, whose gap is 1.17 eV with the supercell's settings. Unless it is said below, a deep level stays put while those edges move, so its depth changes by that edge's shift.", "The defect is neutral at every Fermi level, with no level in the gap.", "At a charge of 0, it has 2 Be at 2.18 Å and 2 Si at 2.26 Å, where As had 2 Be at 2.24 Å and 2 Si at 2.34 Å.", "These energies put the crystal 8 meV per atom above its competing phases of other formulas, which is within the functional's error, so it is taken as level with them, which narrows the chemical potentials' range or fixes them.", "When neutral it costs about nothing, so it mixes freely with the host.", "Another form of this crystal is 5 meV per atom lower, so this one may be unstable to a distortion that this supercell can't hold."], "on_the_method": {"known_error": "This sort of defect wasn't checked systematically, but donors' levels deeper than 0.1 eV were 0.4 eV from measured ones on average, and anion vacancies' 0.6 eV; formation energies were 0.5 eV off for Schottky and Frenkel pairs, nearly all in halides, and a like calculation of neutral oxygen vacancies was 0.8 eV off."}}, "run_times": {"this_property": ["Our DFT code, r²SCAN single point (8 atoms, 72 k-points): 6 s on 4 vCPUs (AMD EPYC).", "Our DFT code, HSE06 single point with band energies, 2 runs (8 atoms, 5×5×5 k-mesh): 47 s (bands at 2 k-points) and 49 s (bands at 1 k-point) on 16 vCPUs (AMD EPYC).", "Our DFT code, r²SCAN single point with band energies (8 atoms, 128 k-points, bands at 4 k-points): 9 s on 4 vCPUs (AMD EPYC).", "Our DFT code, r²SCAN DFPT Γ-point phonons, permittivity and Born charges with their ground state (8 atoms, 144 k-points, 9×9×9 k-mesh for the density and further k-points of its own for the field's response): 36 s on 16 vCPUs (AMD EPYC).", "pydefect, finite-size charge corrections, 12 runs: 2 s each on 4 vCPUs (AMD EPYC), summing to 24 s.", "Its runs, timed or not, include those on the perfect crystal, and any on an element, but not those behind its hull of competing phases."]}}